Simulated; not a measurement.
{"formula": "SrAu2Sn", "space_group": "P6_3/mmc", "property": "Bader charges", "method": {"name": "r²SCAN, with Bader's analysis of the density", "program": "our DFT code", "known_error": "In our tests on over 100 crystals, our DFT code's and VASP's mean charges of an element differed by 0.01 e in the median, and by about 0.3 e at most, in perchlorates, where our DFT code's match a calculation with all the electrons."}, "notes": ["A Bader charge is not an oxidation state: in a salt it's usually smaller, and in an alloy it also counts how the atoms share the space.", "Our own script averages the atoms' charges, and gives any maximum of the density on a bond between two like atoms of a non-metal or metalloid to those atoms.", "Electrons between the atoms, as in an electride, count as an atom's unless the density has a maximum there.", "The values leave out spin–orbit coupling."], "structure": {"cell": {"a": 4.721, "c": 10.452}, "sites": [["Sr", "2c", "1/3", "2/3", 0.25], ["Au", "4f", "1/3", "2/3", 0.5777], ["Sn", "2a", 0, 0, 0]], "relaxed_in": "r²SCAN", "starting_structure": "a calculated one from the Alexandria database"}, "values": {"mean_charges_e": {"Sr": 1.47, "Au": -0.88, "Sn": 0.3}, "mean_basin_volumes_Å3": {"Sr": 19.2, "Au": 28.0, "Sn": 25.7}}, "ground_state": {"method": "r²SCAN", "program": "our DFT code", "energy_above_hull_meV_per_atom": 59, "magnetic_order": "none"}, "notes_on_the_results": {"notes": ["The remaining notes are on the crystal's structure and ground state.", "Another structure of this formula, one from Alexandria in space group Pnma, lies 29 meV per atom below the crystal."]}, "run_times": {"this_property": ["Our DFT code, r²SCAN single point with Bader charges (8 atoms, 605 k-points): 25 s on 4 vCPUs (Intel Xeon)."]}}